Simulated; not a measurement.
{"formula": "PdCu2Zn4", "space_group": "I4/mmm", "property": "electric field gradients and quadrupole couplings", "method": {"name": "r²SCAN", "program": "our DFT code", "known_error": "In our tests on 74 crystals, 83 quadrupole couplings of various elements lay typically 10% from the measured ones, and within 25% four times in five, though small ones can be far off."}, "notes": ["The gradients are for atoms at rest. Vzz is the tensor's principal value of largest size. A coupling is the size of eQVzz/h, for the isotope's tabulated quadrupole moment Q (Stone, IAEA, INDC(NDS)-0833, 2021).", "The gradient at Pd is what is left of large parts that cancel. In our repeats of gradients over 0.3 × 10²¹ V/m² that passed our other checks, our DFT code's and VASP's sizes differed by over a quarter at 3 of 36 sites of Pd and 12 of 55 of Pt."], "caution": "Some of these results are doubtful; see the notes after them.", "values": {"sites": {"Pd": {"Vzz_1e21_V_per_m2": 5.31, "asymmetry": 0.0, "isotope": "105Pd", "quadrupole_coupling_size_MHz": 84.7, "highest_NQR_line_MHz": 25.4}, "Cu": {"Vzz_1e21_V_per_m2": 1.9, "asymmetry": 0.14, "Vzz_axis": "at right angles to c", "isotope": "63Cu", "quadrupole_coupling_size_MHz": 10.1, "highest_NQR_line_MHz": 5.06}, "Zn": {"Vzz_1e21_V_per_m2": 5.92, "asymmetry": 0.45, "isotope": "67Zn", "quadrupole_coupling_size_MHz": 17.5, "highest_NQR_line_MHz": 5.05}}}, "structure": {"cell": {"a": 5.988, "c": 5.598}, "sites": [["Pd", "2a", 0, 0, 0], ["Cu", "4c", 0, 0.5, 0], ["Zn", "8f", 0.25, 0.25, 0.25]], "relaxed_in": "r²SCAN", "starting_structure": "a calculated one from the Alexandria database"}, "ground_state": {"method": "r²SCAN", "program": "our DFT code", "energy_above_hull_meV_per_atom": 93, "magnetic_order": "none"}, "notes_on_the_results": {"notes": ["Among the atoms of Cu, Vzz lies along 2 different directions.", "By Löwdin's projections, Cu's d orbitals hold 9.83 electrons, and dxy + dx²−y² − (dxz + dyz)/2 − dz² is −0.01, with z along the axis of Vzz. These counts move charge from anions to cations, so they compare only between sites with like neighbours, and to about 0.03 electron. A positive imbalance makes Vzz more positive, but uneven p orbitals, which aren't counted, often outweigh it.", "At Pd and Zn, a coarser mesh of k-points may change the gradient by up to a quarter, or by 0.04 × 10²¹ V/m² where it is small."]}, "run_times": {"this_property": ["Our DFT code, r²SCAN single point with electric field gradients (7 atoms, 16×16×16 k-mesh): 9 s on 16 vCPUs (AMD EPYC).", "Our DFT code, r²SCAN single point with electric field gradients (7 atoms, 1,944 k-points): 18 s on 4 vCPUs (AMD EPYC).", "Our DFT code, r²SCAN single point (7 atoms, 864 k-points): 16 s on 4 vCPUs (AMD EPYC).", "Together these used 4.7 vCPU-minutes."]}}